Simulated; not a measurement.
{"formula": "Na2FeIO6", "space_group": "P2_1/c", "property": "band gap", "method": {"name": "HSE06, without phonons or spin–orbit coupling, but for the values that name the coupling", "program": "dft", "known_error": "In our tests on 44 magnetic insulators of 3d metals, HSE06 missed the measured gap, mostly an edge of absorption, by 0.7 eV on average, and was usually too wide."}, "notes": ["Excitations within a partly filled d shell can absorb light far below this gap.", "That is with the moments along c, and is only an estimate, since a magnet's band edges may be other states in the two methods.", "Coordinates of k are in the reciprocal axes of the conventional cell.", "The remaining notes are on the crystal's structure and ground state.", "r²SCAN can choose the wrong magnetic order, or give one to a crystal that really has none."], "values": {"band_gap_eV": 2.99, "gap_type": "indirect", "valence_top_at": "Γ", "conduction_bottom_at": "zone-boundary point k = (0.5, 0.5, 0)", "least_direct_gap_eV": 3.21, "least_direct_gap_at": "zone-boundary point k = (0.5, 0.5, 0)", "band_gap_with_spin_orbit_eV": 2.99}, "structure": {"cell": {"a": 5.341, "b": 5.39, "c": 9.271, "beta": 125.14}, "sites": [["Na", "4e", 0.2428, 0.035, 0.7497], ["Fe", "2a", 0, 0, 0], ["I", "2d", 0.5, 0, 0.5], ["O", "4e", 0.1786, 0.2021, 0.4612], ["O", "4e", 0.2624, 0.7173, 0.4607], ["O", "4e", 0.3336, 0.016, 0.2578]], "relaxed_in": "r²SCAN", "starting_structure": "a calculated one from the Alexandria database"}, "ground_state": {"method": "r²SCAN", "program": "dft", "energy_above_hull_meV_per_atom": 12, "band_gap_eV": 1.48, "band_gap_with_spin_orbit_eV": 1.48, "magnetic_order": "antiferromagnetic"}, "notes_on_the_results": {"notes": ["Spin–orbit coupling doesn't change the gap in r²SCAN on this structure, and so is taken not to change HSE06's."]}, "run_times": {"this_property": ["HSE06 single point with band energies (20 atoms, 36 k-points, bands at 8 k-points, spin-polarised): 64 s on 16 vCPUs (Intel Xeon)."]}}